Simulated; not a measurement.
{"formula": "Ag2CdSnSe2S2", "space_group": "Fmm2", "property": "lattice thermal conductivity", "of": {"temperature_K": 300}, "method": {"name": "the phonons' Boltzmann equation with three-phonon, four-phonon and isotope scattering, and wave-like tunnelling between branches, on forces from r²SCAN+rVV10", "program": "The DFT code, phono3py 4.13 and FourPhonon 1.3, with our own scripts for the force constants", "known_error": "In our tests near 300 K, some in PBEsol, crystals that were too anharmonic for this method or had imaginary modes came out at 0.3 to 4 times the measured value."}, "notes": ["Se and S are ordered here on sites with like surroundings, over which a real sample may mix them at random. The conductivity is the ordered model's. Scattering by disorder is left out, so the disordered alloy's may be several times lower, above all where it mixes unlike masses.", "Wavevectors q are in the reciprocal axes of the conventional cell.", "The values leave out spin–orbit coupling.", "The remaining notes are on the crystal's structure and ground state.", "r²SCAN+rVV10 puts Cu's and Ag's filled d levels too high, so such a compound's gap is typically 0.6 to 1.1 eV too narrow, and can close."], "caution": "Some of these results are doubtful; see the notes after them.", "structure": {"cell": {"a": 8.147, "b": 8.372, "c": 12.096}, "sites": [["Ag", "8b", 0.25, 0.25, 0], ["Cd", "4a", 0, 0, 0.2307], ["Sn", "4a", 0, 0, 0.7364], ["Se", "8c", 0, 0.2445, 0.8604], ["S", "8d", 0.2376, 0, 0.6143]], "relaxed_in": "r²SCAN+rVV10", "starting_structure": "a calculated one from the Open Quantum Materials Database"}, "values": {"conductivity_W_per_m_K": null}, "ground_state": {"method": "r²SCAN+rVV10", "program": "dft", "energy_above_hull_meV_per_atom": 24, "magnetic_order": "none"}, "notes_on_the_results": {"notes": ["The conductivity isn't settled, since at 300 K the calculated widths of its phonons are on average 9.2% of their frequencies, and we trust this perturbation theory only up to 8%. Without four-phonon scattering, whose calculated rates are unsure once they are so high, the mean width would be 5.1%. The fitted force constants give no imaginary phonon.", "The solution itself came to 0.47 W/(m K), as a mean over directions. That and the figures below may be far off, and count as no values. In our tests, crystals that were too anharmonic mostly came out at 0.4 to 0.9 times their measured conductivities, but CuI at 4 times. The force constants were fitted to the forces in 178 randomly displaced supercells, with Born charges found by perturbation theory with r²SCAN.", "By direction, the solution came to 0.58 W/(m K) along a, 0.48 along b and 0.33 along c.", "The heat capacity is 1.52 MJ/(m³ K). In displacements as large as classical thermal motion's, the cubic forces are 23% of the harmonic ones. The strongest bonds set that figure, which says little of a loosely held atom. Over all the modes, most of which carry little heat, the phonons' widths are on average 9.2% of their frequencies, and would be 5.1% without four-phonon scattering. Four-phonon collisions make 40% of the scattering of those that carry the heat.", "Half of the heat is carried by phonons below 44 cm⁻¹, and nine tenths below 107, in a spectrum that reaches 338 and whose widest gap runs from 267 to 315. Half is carried by free paths of over 2.7 nm, in modes that hold 2.5% of the heat capacity. Half is carried by phonons that are faster than 1.3 km/s, and half by those that live longer than 1.7 ps. These medians follow whichever modes still carry the heat, so more scattering can raise them.", "By frequency, in steps of 20 cm⁻¹ from zero, the shares of the heat are 26, 21, 15, 16, 10, 4, 1, 1 and 0%, with 5% above 180. By branch, counted from the lowest at each wavevector, the first 6 carry 12, 19, 8, 3, 6 and 6%, and the other 18 together 45%.", "These are the 8 modes with the largest shares of the heat on this mesh of 1,260 wavevectors, each with its number of equivalent wavevectors, its frequency, speed and lifetime, and their joint share: branch 2 at q = (1/9, 0, 0), ×2, 10 cm⁻¹, 2.1 km/s, 38 ps, 2.4%; branch 2 at q = (0, 0, 1/5), ×2, 9 cm⁻¹, 1.5 km/s, 44 ps, 2.0%; branch 1 at q = (1/9, 0, 0), ×2, 4 cm⁻¹, 0.99 km/s, 140 ps, 2.0%; branch 2 at q = (1/9, 1/7, 0), ×4, 12 cm⁻¹, 1.7 km/s, 20 ps, 1.8%; branch 1 at q = (1/9, 1/7, 1/5), ×8, 11 cm⁻¹, 1.2 km/s, 21 ps, 1.6%; branch 2 at q = (0, 1/7, 0), ×2, 11 cm⁻¹, 2.0 km/s, 20 ps, 1.5%; branch 2 at q = (0, 1/7, 1/5), ×4, 11 cm⁻¹, 1.2 km/s, 26 ps, 1.3%; branch 3 at q = (0, 0, 1/5), ×2, 20 cm⁻¹, 3.5 km/s, 4.2 ps, 1.0%. The modes nearest Γ also stand for the longer waves that the mesh misses, so their shares, and those of the lowest frequencies, depend on the mesh. The four-phonon rates are sampled at random, so the lifetime and share of a mode that is scattered mostly that way can be far off.", "It would be 72% higher without four-phonon scattering, the same with one isotope of each element, and 1% lower by relaxation times, which treat every collision as resisting the flow. Tunnelling between modes gives 30% of it, or 0.14 W/(m K), which is left out of the shares of the heat above. Our own correction for the longest sound waves, which phono3py's mesh samples poorly, gives 6% of the conductivity. In grains of 100 nm, whose walls scatter every phonon, it is 0.44 W/(m K), or 94% as much. Of the heat in those grains, tunnelling aside, half is carried below 50 cm⁻¹ and nine tenths below 110, and the lowest three branches carry 35%. With the bulk crystal's tunnelling, the conductivity within such a grain is 0.54 W/(m K) along a, 0.46 along b and 0.31 along c. Tunnelling isn't calculated again for the mean values without four-phonon scattering, with one isotope of each element and in grains, but is held at 0.14 W/(m K).", "By the fitted force constants, the lowest optical mode at Γ is 22 cm⁻¹, moving the atoms mostly along a, with 37% of its kinetic energy on Ag, 33% on Cd and 13% on Sn; and the lowest mode of the waves that double the cell, at the zone-boundary point q = (0, 0, 1), is 15 cm⁻¹, with 77% of its kinetic energy on Ag and 18% on Se. Under 40 cm⁻¹ the fit can be off by tens of cm⁻¹, and can hide a weak instability.", "At 300 K its phonons are strongly damped. Heat then also shifts their frequencies, which is left out, and can change the value by a third or more.", "A separate calculation of its harmonic spectrum, by frozen waves, found no imaginary mode at its own wavevectors."]}, "run_times": {"this_property": ["Drawing of randomly displaced supercells: 2 s on 4 vCPUs (AMD EPYC).", "r²SCAN+rVV10 single point, 182 runs: from 18 s (32 atoms, 24 k-points) to 1.8 min (40 atoms, 60 k-points) on 16 vCPUs, summing to 1.7 h.", "r²SCAN DFPT permittivity and Born charges with their ground state (8 atoms, 180 k-points, further k-points of its own for the field's response): 62 s on 16 vCPUs (AMD EPYC).", "phono3py and FourPhonon, phonon Boltzmann transport with three-phonon scattering and randomly sampled four-phonon processes, after a fit of force constants to given forces (8 atoms, 1,260 three-phonon q-points): 4.2 min on 16 vCPUs (Intel Xeon).", "Together these used 28 vCPU-hours."]}}